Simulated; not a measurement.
{"formula": "C12H30Cl3CoN6", "space_group": "R-3", "property": "Bader charges", "method": {"name": "r²SCAN+rVV10, with Bader's analysis of the density", "program": "our DFT code", "known_error": "In our tests on over 100 crystals, our DFT code's and VASP's mean charges of an element differed by 0.01 e in the median, and by about 0.3 e at most, in perchlorates, where our DFT code's match a calculation with all the electrons."}, "notes": ["Sites are numbered by element in the order of the structure's list, and are given only where an element's atoms differ by 0.05 e or more.", "A Bader charge is not an oxidation state: in a salt it's usually smaller, and in an alloy it also counts how the atoms share the space.", "Our own script averages the atoms' charges, and gives any maximum of the density on a bond between two like atoms of a non-metal or metalloid to those atoms.", "The remaining notes are on the crystal's structure and ground state.", "In a crystal of molecules, the gap in r²SCAN+rVV10 was typically 35 to 45% narrower than by G₀W₀ in our tests."], "caution": "The crystal's structure or ground state is in some doubt; see the notes after the results.", "values": {"mean_charges_e": {"N": -1.07, "H": 0.14, "Co": 1.23, "C": 0.28, "Cl": -0.79}, "charges_of_unlike_sites_e": {"H1": 0.08, "H2": 0.06, "H3": 0.07, "H4": 0.06, "H5": 0.44, "Cl1": -0.85, "Cl2": -0.76}, "mean_basin_volumes_Å3": {"N": 9.4, "H": 5.4, "Co": 8.0, "C": 7.7, "Cl": 37.6}}, "structure": {"cell": {"a": 9.018, "c": 18.615}, "sites": [["N", "18f", 0.1004, 0.2184, 0.9455], ["H", "18f", 0.0171, 0.7544, 0.2568], ["H", "18f", -0.0069, 0.2783, 0.6131], ["H", "18f", 0.0263, 0.8304, 0.691], ["H", "18f", 0.0135, 0.4504, 0.7581], ["H", "18f", 0.0583, 0.1907, 0.8934], ["Co", "3a", 0, 0, 0], ["C", "18f", -0.0081, 0.3792, 0.6451], ["C", "18f", 0.0027, 0.7117, 0.9449], ["Cl", "3b", 0, 0, 0.5], ["Cl", "6c", 0, 0, 0.1961]], "relaxed_in": "r²SCAN+rVV10", "starting_structure": "a measured one from the Crystallography Open Database"}, "ground_state": {"method": "r²SCAN+rVV10", "program": "our DFT code", "energy_above_hull_meV_per_atom": 122, "magnetic_order": "none"}, "notes_on_the_results": {"notes": ["The remaining notes are on the crystal's structure and ground state.", "The crystal's relaxation moved far from the starting structure.", "Its volume ends 6% larger and its cell's c ends 11% longer than in the measured structure from which it began, which is beyond the usual error."]}, "run_times": {"this_property": ["Our DFT code, r²SCAN+rVV10 single point with Bader charges (52 atoms, 80 k-points): 17 s on 16 vCPUs (AMD EPYC)."]}}